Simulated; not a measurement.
{"formula": "SrCaAu2", "space_group": "P4/mmm", "property": "optical response and colour of a metal", "method": {"name": "r²SCAN", "program": "dft", "known_error": "In our tests on 21 metals, its reflectance near 633 nm missed the measured one by 4 percentage points in the median, but by 19 to 28 in copper, TiN and AuAl₂, and in an earlier test by 38 in VN."}, "notes": ["The spectrum is that of independent particles, without local fields or spin–orbit coupling. The free electrons' damping isn't calculated, but taken as 0.1 eV. The transitions between bands are smeared by 0.1 eV, and their lifetimes, which would smooth peaks and dips, are left out.", "A reflectance is a flat surface's at normal incidence, and the colour is that of its mirror reflection in daylight. They and ε are means over polarisations. The film is free-standing and has that mean ε, and the sunlight is AM1.5G. The sphere is far smaller than the wavelength, and a value for a range is a mean over photon energy. The dip is the lowest clear local minimum from 390 to 750 nm, and its place is only rough.", "r²SCAN puts the filled d bands of Au too high, so any transitions from them begin too low, in a true metal by some tenths of an eV.", "The lowest plasmon is taken as the first energy at which ε₁ rises through zero with an ε₂ under 2, or under 5 if that zero is sharp. The strongest peak of energy loss can lie far higher. Over 8 eV ε₁ often grazes zero, so the plasmon can be many eV wide, and another zero could have counted. Its energy hasn't been tested against measurement."], "values": {"unscreened_plasma_energy_of_free_electrons_eV": 6.03, "polarisation_of_plasmon_and_onset": "none, as they are those of the mean ε", "lowest_plasmon_eV": 10.77, "interband_onset_eV": null, "reflectance_percent": {"450 nm": 31, "550 nm": 31, "633 nm": 58, "650 nm": 61}, "permittivity_at_633_nm": {"ε1": -4.1, "ε2": 4.0}, "dip_in_reflectance": {"wavelength_nm": 520, "reflectance_percent": 27}, "interband_ε2": {"0.5 eV": 22, "0.75 eV": 7.8, "1 eV": 4.6, "1.25 eV": 4.2, "1.5 eV": 3.9, "2 eV": 3.5, "3 eV": 9.7, "5 eV": 5.1}, "plasmonic_quality_−ε1/ε2_at_633_nm": 1.0, "colour_CIELAB": {"L*": 67, "a*": 21, "b*": 7, "C*": 22}, "sunlight_absorbed_by_an_opaque_piece_percent": 35, "daylight_through_a_10_nm_film_percent": 64, "width_of_hyperbolic_range_eV": 0.0, "absorption_of_a_small_sphere_in_water_um2_per_um3": {"400 to 700 nm": 35, "700 to 1350 nm": 7.5}, "mean_interband_ε2_from_800_to_2500_nm": 6.7}, "structure": {"cell": {"a": 3.719, "c": 7.368}, "sites": [["Sr", "1a", 0, 0, 0], ["Ca", "1b", 0, 0, 0.5], ["Au", "2h", 0.5, 0.5, 0.2753]], "relaxed_in": "r²SCAN", "starting_structure": "a calculated one from the Alexandria database"}, "ground_state": {"method": "r²SCAN", "program": "dft", "energy_above_hull_meV_per_atom": 51, "magnetic_order": "none"}, "notes_on_the_results": {"notes": ["The free electrons' plasma energy is 6.03 eV (6.0 across c and 6.1 along c). The mean ε₁ first rises through zero at 2.30 eV, but with an ε₂ of 4.2 that is too damped to count as a plasmon. With such a loss a zero counts only if its width is under a fifth of its energy, and this one's width is 0.75 eV. The lowest zero that is sharp, or has little loss, is the plasmon at 10.77 eV. By axis, the lowest plasmons are: none under 8 eV (a zero at 2.31 eV is too damped) across c and 6.81 eV (a zero at 2.29 eV is too damped) along c.", "Up to 8 eV, the mean ε₂ of the transitions between bands has local peaks of 9.7 at 3.0 eV and 5.3 at 5.1 eV. It is already over 1 at 0.3 eV, the lowest energy that is looked at, so no onset is given. A clear window, in which it stays under 1 just above the plasmon, is looked for only where the plasmon lies under 5 eV.", "Between 0.5 and 5 eV, a small sphere of it in water absorbs with its most prominent peak at 2.05 eV, where its cross-section for each volume is 55 μm² per μm³ and ε is −3.1 + 3.9i for the polarisation that absorbs most. The sphere's plasmon needs ε₁ near −3.5 and a small ε₂.", "From 6.02 eV to 6.23 eV, ε₁ is negative for one polarisation and positive for another, and that is the widest of several such stretches. But to count as hyperbolic it has to be larger in size than ε₂ in both, and no such range is 0.05 eV wide. Within that stretch it comes nearest at 6.16 eV, where ε is −0.24 + 3.2i across c and 0.57 + 3.0i along c.", "The remaining notes are on the crystal's structure and ground state.", "Another structure of this formula, one from Alexandria in space group Amm2, lies 32 meV per atom below the crystal."]}, "run_times": {"this_property": ["r²SCAN single point with independent-particle optics (4 atoms, 576 k-points, 70 bands, k·p interpolation between the k-points): 47 s on 4 vCPUs (Intel Xeon)."]}}